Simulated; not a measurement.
{"formula": "Y6GeAs2Se3", "space_group": "C2/m", "property": "optical response and colour of a metal", "method": {"name": "r²SCAN", "program": "dft", "known_error": "In our tests on 21 metals, its reflectance near 633 nm missed the measured one by 4 percentage points in the median, but by 19 to 28 in copper, TiN and AuAl₂, and in an earlier test by 38 in VN."}, "notes": ["The spectrum is that of independent particles, without local fields or spin–orbit coupling. The free electrons' damping isn't calculated, but taken as 0.1 eV. The transitions between bands are smeared by 0.1 eV, and their lifetimes, which would smooth peaks and dips, are left out.", "A reflectance is a flat surface's at normal incidence, and the colour is that of its mirror reflection in daylight. They and ε are means over polarisations. The film is free-standing and has that mean ε, and the sunlight is AM1.5G. The sphere is far smaller than the wavelength, and a value for a range is a mean over photon energy.", "The lowest plasmon is taken as the first energy at which ε₁ rises through zero with an ε₂ under 2, or under 5 if that zero is sharp. The strongest peak of energy loss can lie far higher. Over 8 eV ε₁ often grazes zero, so the plasmon can be many eV wide, and another zero could have counted. Its energy hasn't been tested against measurement."], "structure": {"cell": {"a": 17.946, "b": 4.106, "c": 8.235, "beta": 103.44}, "sites": [["Y", "4i", 0.162, 0, 0.0882], ["Y", "4i", 0.1691, 0, 0.5764], ["Y", "4i", 0.498, 0, 0.7599], ["Ge", "2a", 0, 0, 0], ["As", "4i", 0.3328, 0, 0.6656], ["Se", "2c", 0, 0, 0.5], ["Se", "4i", 0.3321, 0, 0.1674]], "relaxed_in": "r²SCAN", "starting_structure": "a calculated one from the Alexandria database"}, "values": {"unscreened_plasma_energy_of_free_electrons_eV": 4.17, "least_unscreened_plasma_energy_over_polarisations_eV": 4.0, "polarisation_of_plasmon_and_onset": "none, as they are those of the mean ε", "lowest_plasmon_eV": 16.42, "interband_onset_eV": null, "reflectance_percent": {"450 nm": 29, "550 nm": 27, "633 nm": 28, "650 nm": 27}, "permittivity_at_633_nm": {"ε1": 6.0, "ε2": 6.0}, "interband_ε2": {"0.5 eV": 1.9, "0.75 eV": 0.58, "1 eV": 0.64, "1.25 eV": 1.6, "1.5 eV": 2.4, "2 eV": 5.8, "3 eV": 7.2, "5 eV": 7.6}, "colour_CIELAB": {"L*": 59, "a*": 1, "b*": -3, "C*": 3}, "sunlight_absorbed_by_an_opaque_piece_percent": 62, "daylight_through_a_10_nm_film_percent": 55, "width_of_hyperbolic_range_eV": 0.0, "absorption_of_a_small_sphere_in_water_um2_per_um3": {"400 to 700 nm": 12, "700 to 1350 nm": 16}, "mean_interband_ε2_from_800_to_2500_nm": 1.2}, "ground_state": {"method": "r²SCAN", "program": "dft", "energy_above_hull_meV_per_atom": 6, "magnetic_order": "none"}, "notes_on_the_results": {"notes": ["The free electrons' plasma energy is 4.17 eV (4.3 along b, 4.2 at 42° from c and 4.0 at 28° from a). The mean ε₁ first rises through zero at 1.27 eV, but with an ε₂ of 2.5 that is too damped to count as a plasmon. With such a loss a zero counts only if its width is under a fifth of its energy, and this one's width is 0.26 eV, which depends on the assumed damping. The lowest zero that is sharp, or has little loss, is the plasmon at 16.42 eV.", "Up to 8 eV, the mean ε₂ of the transitions between bands has a local peak of 8.6 at 5.5 eV. It is already over 1 at 0.3 eV, the lowest energy that is looked at, so no onset is given. But it falls under 1 higher up. Counting only energies below 5 eV, it stays there longest from 0.61 eV, and that stretch ends at 1.10 eV. A clear window, in which it stays under 1 just above the plasmon, is looked for only where the plasmon lies under 5 eV.", "At 633 nm, depending on the polarisation, the reflectance runs from 27 to 30%, a contrast of 3 points.", "Between 0.5 and 5 eV, a small sphere of it in water absorbs with its most prominent peak at 1.13 eV, where its cross-section for each volume is 50 μm² per μm³ and ε is −3.7 + 1.7i for the polarisation that absorbs most. The sphere's plasmon needs ε₁ near −3.5 and a small ε₂.", "From 6.24 eV to 7.02 eV, ε₁ is negative for one polarisation and positive for another, and that is the widest of several such stretches. But to count as hyperbolic it has to be larger in size than ε₂ in both, and no such range is 0.05 eV wide. Within that stretch it comes nearest at 6.68 eV, where ε is −1.2 + 7.5i at 50° from c and 1.1 + 7.2i at 37° from a."]}, "run_times": {"this_property": ["r²SCAN single point with independent-particle optics (12 atoms, 240 k-points, 120-point k-mesh for the optics, 192 bands, k·p interpolation between the k-points): 68 s on 16 vCPUs (AMD EPYC)."]}}